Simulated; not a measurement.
{"material": "Ti₂N on diamond(111)", "family": "contacts to diamond", "design": {"semiconductor": "diamond", "face": "(111)", "contact": "Ti2N", "termination": null}, "name": "Ti₂N on diamond(111)", "semiconductor": "diamond", "semiconductor_face": "(111)", "contact": "Ti2N", "contact_structure": "relaxed from COD 1100031", "contact_space_group": "P4_2/mnm", "spin": "none, so any magnetic order is left out", "terminating_element": null, "segregated_element": null, "method": "Periodic cells of alternating semiconductor and contact, each with two interfaces and its own orientation of the contact, which takes the strain. The learned potential PET-MAD chose each cell's endings and arrangement. Our DFT code then relaxed all but the semiconductor's middle in r²SCAN (PAW, 480 eV). A barrier joins r²SCAN's Fermi level to the bulk's HSE06 band edges through the electrostatic potential in that middle, with spin–orbit coupling in the valence edge. It and the interface energy are means of the cell's two interfaces. The interface energy is against the bulk semiconductor and the strained contact, whose strain energy is the learned potential's, at the chemical potentials given, which are in the middle of any range that is left free, and against the pure element for any added atoms. That with no reservoir has each cell at the potentials that favour it least, of those that the two crystals allow. A relaxation has settled once its forces are under 0.12 eV/Å and the next step promises under 0.03 eV, or once they are under 0.35 eV/Å and two steps have gained under 0.03 eV.", "check_against_measurements": {"summary": "This method failed its comparison with measurements on such contacts. Against published hole barriers of 38 contacts on bare or terminated diamond, it was 0.62 eV off (root mean square), and 0.31 eV too high on average. The difference between two contacts or terminations was 0.66 eV off, which ties with the 0.67 eV of predicting none. Compounds and interface energies are unchecked. That comparison came before terminated faces were made to keep their order, and a rerun of most of those cases was no better. The calculated gap is 5.30 eV, against a measured 5.47 (as quoted by Baumann and Nemanich, Journal of Applied Physics 83, 2072, 1998). So these values are this method's, and aren't known to be a real contact's.", "properties": {}}, "notes": ["with one cell, the barrier is that of the arrangement found, and another search could give a different one", "every interface is clean and at 0 K; the search lets the outer 3 to 4 Å of each crystal mix, which for a reactive metal can take up most or all of the contact, as that may be only 11 Å thick", "the search is short and can miss the lowest arrangement, and the barriers have no image lowering or band bending", "the k-mesh is shifted to leave out the zone's centre, so states at a band's very edge aren't sampled; a negative barrier means that the Fermi level lies in the band, and its size is rough", "VASP supplied the band edges' small steps from the k-mesh to the true extrema, and the spin–orbit shift"], "electron_barrier_eV": 4.13, "hole_barrier_eV": 1.17, "hse06_band_gap_eV": 5.3, "interface_energy_J_per_m2": 3.25, "interface_energy_with_no_reservoir_J_per_m2": 4.46, "values_are": "means over the cells", "cells_without_a_result": 0, "barrier_standard_error_eV": 0.14, "barrier_standard_error_is": "from the 0.14 eV by which such a contact's cells usually scatter", "chemical_potentials_against_the_elements_eV": {"C": 0.0, "Ti": -1.1, "N": -2.2}, "cells": [{"contact_face": "(100)", "contact_strains_percent": [2.0, -3.8], "area_angstrom2": 43.9, "formula": "C144N15Ti36", "electron_barrier_eV": 4.13, "hole_barrier_eV": 1.17, "interface_energy_J_per_m2": 3.25, "k_mesh": [6, 4, 1], "largest_force_eV_per_angstrom": 0.271, "relaxation_settled": true, "thickest_mixed_layer_angstrom": 0.0, "contact_atoms": 51, "contact_atoms_over_3.6_angstrom_from_the_semiconductors": 33, "structure_from_the_learned_potential": {"lattice_angstrom": [[5.035, 0.0, 0.0], [0.0, 8.722, 0.0], [-0.17, 0.745, 32.834]], "species": ["Ti", "Ti", "Ti", "Ti", "Ti", "Ti", "N", "N", "N", "Ti", "Ti", "Ti", "Ti", "Ti", "Ti", "C", "C", "C", "C", "C", "C", "C", "C", "C", "C", "C", "C", "C", "C", "C", "C", "C", "C", "C", "C", "C", "C", "C", "C", "C", "C", "C", "C", "C", "C", "C", "C", "C", "C", "C", "C", "C", "C", "C", "C", "C", "C", "C", "C", "C", "C", "C", "C", "C", "C", "C", "C", "C", "C", "C", "C", "C", "C", "C", "C", "C", "C", "C", "C", "C", "C", "C", "C", "C", "C", "C", "C", "C", "C", "C", "C", "C", "C", "C", "C", "C", "C", "C", "C", "C", "C", "C", "C", "C", "C", "C", "C", "C", "C", "C", "C", "C", "C", "C", "C", "C", "C", "C", "C", "C", "C", "C", "C", "C", "C", "C", "C", "C", "C", "C", "C", "C", "C", "C", "C", "C", "C", "C", "C", "C", "C", "C", "C", "C", "C", "C", "C", "C", "C", "C", "C", "C", "C", "C", "C", "C", "C", "C", "C", "Ti", "Ti", "Ti", "Ti", "Ti", "Ti", "N", "N", "N", "Ti", "Ti", "Ti", "Ti", "Ti", "Ti", "N", "N", "N", "Ti", "Ti", "Ti", "Ti", "Ti", "Ti", "N", "N", "N", "Ti", "Ti", "Ti", "Ti", "Ti", "Ti", "N", "N", "N"], "cartesian_positions_angstrom": [[2.797, 7.95, -12.837], [2.838, 5.071, -12.841], [2.79, 2.193, -12.822], [0.272, 3.586, -12.762], [0.279, 6.55, -12.763], [0.315, 0.706, -12.746], [4.498, 5.07, -11.593], [4.481, 2.154, -11.562], [4.488, 7.975, -11.561], [1.229, 5.045, -10.541], [3.587, 0.702, -10.517], [3.74, 6.508, -10.316], [3.759, 3.632, -10.283], [1.117, 2.164, -10.28], [1.137, 7.973, -10.263], [1.273, 0.728, -8.492], [3.783, 5.09, -8.487], [2.508, 2.915, -8.49], [2.518, 7.265, -8.488], [5.017, 7.259, -8.478], [5.034, 2.902, -8.479], [3.806, 0.726, -8.451], [1.25, 5.091, -8.455], [3.781, 3.632, -8.006], [1.262, 7.993, -8.012], [2.536, 1.453, -7.99], [2.516, 5.811, -7.984], [0.01, 1.448, -7.972], [0.003, 5.813, -7.968], [1.252, 3.642, -7.98], [3.773, 7.999, -7.976], [3.773, 3.626, -6.426], [1.257, 7.999, -6.432], [0.011, 1.46, -6.409], [2.512, 1.451, -6.414], [2.523, 5.818, -6.412], [5.037, 5.816, -6.41], [3.781, 7.987, -6.41], [1.257, 3.629, -6.415], [1.262, 6.548, -5.912], [2.516, 4.359, -5.914], [5.036, 0.002, -5.914], [-0.004, 4.36, -5.913], [3.771, 2.174, -5.913], [1.259, 2.183, -5.899], [2.521, -0.005, -5.916], [3.779, 6.537, -5.892], [1.26, 6.548, -4.366], [2.517, 4.358, -4.364], [3.776, 2.182, -4.367], [2.513, 8.722, -4.365], [0.002, -0.001, -4.37], [-0.003, 4.363, -4.369], [1.258, 2.183, -4.358], [3.78, 6.542, -4.356], [3.776, 5.087, -3.852], [1.256, 5.091, -3.853], [0.002, 7.272, -3.85], [3.779, 0.726, -3.856], [2.52, 7.268, -3.848], [1.256, 0.729, -3.851], [-0.004, 2.913, -3.85], [2.519, 2.905, -3.849], [3.777, 5.088, -2.313], [1.259, 5.088, -2.313], [0.0, 7.268, -2.313], [3.777, 0.727, -2.313], [2.518, 7.268, -2.313], [1.259, 0.727, -2.313], [0.0, 2.907, -2.313], [2.518, 2.907, -2.313], [0.0, 5.814, -1.799], [2.518, 5.814, -1.799], [1.259, 7.995, -1.799], [0.0, 1.454, -1.799], [3.777, 7.995, -1.799], [2.518, 1.454, -1.799], [1.259, 3.634, -1.799], [3.777, 3.634, -1.799], [0.0, 5.814, -0.257], [2.518, 5.814, -0.257], [1.259, 7.995, -0.257], [0.0, 1.454, -0.257], [3.777, 7.995, -0.257], [2.518, 1.454, -0.257], [1.259, 3.634, -0.257], [3.777, 3.634, -0.257], [1.259, 6.541, 0.257], [3.777, 6.541, 0.257], [2.518, 8.722, 0.257], [1.259, 2.18, 0.257], [0.0, 0.0, 0.257], [3.777, 2.18, 0.257], [2.518, 4.361, 0.257], [0.0, 4.361, 0.257], [1.259, 6.541, 1.799], [3.777, 6.541, 1.799], [2.518, 8.722, 1.799], [1.259, 2.18, 1.799], [0.0, 0.0, 1.799], [3.777, 2.18, 1.799], [2.518, 4.361, 1.799], [0.0, 4.361, 1.799], [2.518, 7.268, 2.313], [0.0, 7.268, 2.313], [3.777, 0.727, 2.313], [2.518, 2.907, 2.313], [1.259, 0.727, 2.313], [0.0, 2.907, 2.313], [3.777, 5.088, 2.313], [1.259, 5.088, 2.313], [2.514, 7.266, 3.849], [0.001, 7.263, 3.854], [3.776, 0.72, 3.852], [2.524, 2.902, 3.856], [1.264, 0.72, 3.852], [0.008, 2.905, 3.849], [3.781, 5.088, 3.845], [1.261, 5.083, 3.85], [2.52, 5.811, 4.356], [1.265, 3.633, 4.366], [0.001, 1.447, 4.355], [5.038, 5.808, 4.363], [1.257, 7.99, 4.362], [3.773, 7.988, 4.358], [3.785, 3.636, 4.36], [2.522, 1.448, 4.363], [2.524, 5.809, 5.895], [5.037, 1.449, 5.897], [1.26, 7.987, 5.903], [3.782, 7.991, 5.903], [5.037, 5.811, 5.909], [3.78, 3.634, 5.904], [1.261, 3.632, 5.91], [2.521, 1.455, 5.909], [3.77, 6.537, 6.403], [0.007, 8.72, 6.4], [1.268, 6.534, 6.406], [2.52, 4.364, 6.404], [3.786, 2.18, 6.402], [1.256, 2.176, 6.402], [0.005, 4.358, 6.425], [2.521, 8.719, 6.41], [3.774, 6.537, 7.965], [3.773, 2.189, 7.96], [5.041, 8.719, 7.967], [2.524, 4.355, 7.971], [1.267, 2.189, 7.971], [1.245, 6.539, 7.979], [0.005, 4.356, 8.007], [2.516, 8.721, 8.0], [5.014, 7.267, 8.443], [2.527, 2.908, 8.452], [3.794, 0.74, 8.471], [1.261, 0.734, 8.484], [3.78, 5.081, 8.478], [1.271, 5.084, 8.489], [2.506, 7.261, 8.483], [5.032, 2.895, 8.485], [2.642, 0.013, 10.26], [2.656, 5.807, 10.283], [0.013, 4.344, 10.28], [0.031, 1.467, 10.307], [0.188, 7.266, 10.509], [2.545, 2.922, 10.541], [4.332, 8.717, 11.556], [4.329, 5.82, 11.56], [4.319, 2.902, 11.588], [3.46, 7.269, 12.738], [3.5, 4.384, 12.753], [3.497, 1.423, 12.756], [0.982, 5.784, 12.823], [0.981, 0.027, 12.833], [0.938, 2.905, 12.841], [1.812, 1.46, 14.004], [1.813, 4.354, 14.001], [1.791, 7.267, 13.987], [2.637, -0.004, 15.174], [2.642, 2.906, 15.176], [2.637, 5.819, 15.169], [0.124, 1.453, 15.247], [0.126, 4.36, 15.247], [0.116, 7.268, 15.237], [4.322, 8.721, 16.416], [4.325, 2.907, 16.419], [4.32, 5.814, 16.412], [3.489, 1.453, 17.592], [3.478, 4.36, 17.583], [3.481, 7.267, 17.582], [0.97, 8.725, 17.659], [0.971, 2.902, 17.662], [0.965, 5.816, 17.657], [1.816, 1.455, 18.844], [1.792, 4.369, 18.83], [1.795, 7.262, 18.827]]}, "structure_relaxed_in_r2scan": {"lattice_angstrom": [[5.035, 0.0, 0.0], [0.0, 8.722, 0.0], [-0.294, 0.765, 32.979]], "species": ["Ti", "Ti", "Ti", "Ti", "Ti", "Ti", "N", "N", "N", "Ti", "Ti", "Ti", "Ti", "Ti", "Ti", "C", "C", "C", "C", "C", "C", "C", "C", "C", "C", "C", "C", "C", "C", "C", "C", "C", "C", "C", "C", "C", "C", "C", "C", "C", "C", "C", "C", "C", "C", "C", "C", "C", "C", "C", "C", "C", "C", "C", "C", "C", "C", "C", "C", "C", "C", "C", "C", "C", "C", "C", "C", "C", "C", "C", "C", "C", "C", "C", "C", "C", "C", "C", "C", "C", "C", "C", "C", "C", "C", "C", "C", "C", "C", "C", "C", "C", "C", "C", "C", "C", "C", "C", "C", "C", "C", "C", "C", "C", "C", "C", "C", "C", "C", "C", "C", "C", "C", "C", "C", "C", "C", "C", "C", "C", "C", "C", "C", "C", "C", "C", "C", "C", "C", "C", "C", "C", "C", "C", "C", "C", "C", "C", "C", "C", "C", "C", "C", "C", "C", "C", "C", "C", "C", "C", "C", "C", "C", "C", "C", "C", "C", "C", "C", "Ti", "Ti", "Ti", "Ti", "Ti", "Ti", "N", "N", "N", "Ti", "Ti", "Ti", "Ti", "Ti", "Ti", "N", "N", "N", "Ti", "Ti", "Ti", "Ti", "Ti", "Ti", "N", "N", "N", "Ti", "Ti", "Ti", "Ti", "Ti", "Ti", "N", "N", "N"], "cartesian_positions_angstrom": [[2.968, 7.935, -12.948], [2.978, 5.053, -12.943], [2.96, 2.173, -12.937], [0.423, 3.575, -12.695], [0.43, 6.526, -12.694], [0.491, 0.691, -12.637], [4.569, 5.052, -11.612], [4.515, 2.129, -11.567], [4.53, 7.973, -11.566], [1.226, 5.014, -10.473], [3.536, 0.686, -10.562], [3.74, 6.498, -10.388], [3.754, 3.619, -10.359], [1.09, 2.136, -10.262], [1.133, 7.952, -10.271], [1.285, 0.724, -8.493], [3.767, 5.094, -8.492], [2.506, 2.909, -8.504], [2.523, 7.265, -8.5], [5.012, 7.253, -8.482], [5.03, 2.922, -8.482], [3.803, 0.728, -8.454], [1.246, 5.098, -8.413], [3.772, 3.638, -8.013], [1.262, 7.992, -8.013], [2.534, 1.452, -7.986], [2.508, 5.812, -7.977], [0.006, 1.455, -7.994], [-0.008, 5.816, -7.96], [1.247, 3.644, -7.976], [3.778, 8.001, -7.98], [3.774, 3.634, -6.426], [1.256, 7.993, -6.426], [0.014, 1.461, -6.419], [2.52, 1.46, -6.42], [2.525, 5.814, -6.414], [5.023, 5.824, -6.407], [3.775, 7.994, -6.417], [1.251, 3.626, -6.413], [1.262, 6.541, -5.917], [2.513, 4.354, -5.919], [5.036, 0.003, -5.924], [-0.005, 4.368, -5.917], [3.78, 2.181, -5.923], [1.263, 2.181, -5.904], [2.518, 0.003, -5.922], [3.771, 6.547, -5.898], [1.256, 6.55, -4.368], [2.513, 4.358, -4.369], [3.777, 2.177, -4.371], [2.513, 8.717, -4.37], [0.007, -0.001, -4.37], [-0.002, 4.359, -4.37], [1.258, 2.185, -4.363], [3.776, 6.537, -4.361], [3.773, 5.082, -3.854], [1.256, 5.092, -3.86], [-0.004, 7.269, -3.854], [3.778, 0.721, -3.862], [2.52, 7.265, -3.854], [1.26, 0.732, -3.856], [-0.006, 2.908, -3.855], [2.52, 2.905, -3.855], [3.777, 5.088, -2.313], [1.259, 5.088, -2.313], [0.0, 7.268, -2.313], [3.777, 0.727, -2.313], [2.518, 7.268, -2.313], [1.259, 0.727, -2.313], [0.0, 2.907, -2.313], [2.518, 2.907, -2.313], [0.0, 5.814, -1.799], [2.518, 5.814, -1.799], [1.259, 7.995, -1.799], [0.0, 1.454, -1.799], [3.777, 7.995, -1.799], [2.518, 1.454, -1.799], [1.259, 3.634, -1.799], [3.777, 3.634, -1.799], [0.0, 5.814, -0.257], [2.518, 5.814, -0.257], [1.259, 7.995, -0.257], [0.0, 1.454, -0.257], [3.777, 7.995, -0.257], [2.518, 1.454, -0.257], [1.259, 3.634, -0.257], [3.777, 3.634, -0.257], [1.259, 6.541, 0.257], [3.777, 6.541, 0.257], [2.518, 8.722, 0.257], [1.259, 2.18, 0.257], [0.0, 0.0, 0.257], [3.777, 2.18, 0.257], [2.518, 4.361, 0.257], [0.0, 4.361, 0.257], [1.259, 6.541, 1.799], [3.777, 6.541, 1.799], [2.518, 8.722, 1.799], [1.259, 2.18, 1.799], [0.0, 0.0, 1.799], [3.777, 2.18, 1.799], [2.518, 4.361, 1.799], [0.0, 4.361, 1.799], [2.518, 7.268, 2.313], [0.0, 7.268, 2.313], [3.777, 0.727, 2.313], [2.518, 2.907, 2.313], [1.259, 0.727, 2.313], [0.0, 2.907, 2.313], [3.777, 5.088, 2.313], [1.259, 5.088, 2.313], [2.521, 7.27, 3.855], [0.001, 7.269, 3.861], [3.777, 0.729, 3.855], [2.519, 2.908, 3.86], [1.26, 0.726, 3.855], [0.002, 2.91, 3.855], [3.78, 5.09, 3.855], [1.26, 5.088, 3.854], [2.518, 5.817, 4.367], [1.26, 3.637, 4.372], [0.003, 1.454, 4.368], [5.037, 5.816, 4.372], [1.263, 7.995, 4.371], [3.778, 7.997, 4.373], [3.779, 3.639, 4.371], [2.518, 1.452, 4.372], [2.516, 5.813, 5.908], [5.042, 1.456, 5.906], [1.258, 7.998, 5.923], [3.783, 7.989, 5.927], [5.035, 5.811, 5.926], [3.784, 3.632, 5.921], [1.272, 3.633, 5.921], [2.522, 1.452, 5.921], [3.764, 6.532, 6.426], [0.003, 8.73, 6.422], [1.26, 6.54, 6.422], [2.525, 4.37, 6.42], [3.79, 2.175, 6.418], [1.259, 2.176, 6.421], [0.012, 4.355, 6.432], [2.526, 8.719, 6.431], [3.776, 6.536, 8.001], [3.786, 2.18, 7.97], [5.038, 8.716, 7.987], [2.532, 4.353, 7.982], [1.275, 2.181, 7.984], [1.246, 6.542, 7.989], [0.012, 4.352, 8.02], [2.52, 8.721, 8.02], [5.013, 7.266, 8.46], [2.534, 2.903, 8.42], [3.802, 0.741, 8.49], [1.261, 0.728, 8.507], [3.791, 5.069, 8.486], [1.271, 5.087, 8.511], [2.496, 7.264, 8.499], [5.05, 2.894, 8.5], [2.648, 0.015, 10.281], [2.686, 5.824, 10.266], [0.026, 4.348, 10.362], [0.036, 1.466, 10.395], [0.246, 7.273, 10.567], [2.554, 2.922, 10.483], [4.29, 8.709, 11.571], [4.3, 5.833, 11.573], [4.25, 2.911, 11.618], [3.292, 7.271, 12.642], [3.359, 4.387, 12.699], [3.358, 1.436, 12.705], [0.822, 5.791, 12.944], [0.818, 0.028, 12.951], [0.806, 2.91, 12.948], [1.756, 1.464, 14.046], [1.757, 4.357, 14.044], [1.724, 7.271, 14.03], [2.678, -0.003, 15.12], [2.681, 2.91, 15.126], [2.679, 5.825, 15.112], [0.166, 1.459, 15.415], [0.17, 4.363, 15.415], [0.16, 7.273, 15.407], [4.263, 8.725, 16.492], [4.266, 2.914, 16.497], [4.259, 5.815, 16.487], [3.33, 1.456, 17.576], [3.32, 4.366, 17.568], [3.323, 7.27, 17.568], [0.811, 8.731, 17.865], [0.811, 2.903, 17.872], [0.808, 5.819, 17.859], [1.765, 1.458, 18.954], [1.732, 4.372, 18.94], [1.734, 7.265, 18.938]]}}], "notes_on_the_results": {"notes": ["the search could add or remove atoms at the chemical potentials given, as if from a reservoir, and the interface energy includes what that gained; had the two crystals been their only source, with pure elements left over, the same cells would give 4.46 J/m², or less if those elements reacted in turn"]}, "run_times": ["structure search with the learned potential PET-MAD (195 atoms): 1,582 s on 16 vCPUs (AMD EPYC).", "r²SCAN relaxation in our DFT code (195 atoms): 806 s on 16 vCPUs (Intel Xeon).", "r²SCAN single point in our DFT code (195 atoms): 545 s on 16 vCPUs (AMD EPYC)."]}